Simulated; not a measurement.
{"formula": "Ba6Sc2W3O18", "space_group": "R-3m", "property": "lattice thermal conductivity", "of": {"temperature_K": 600}, "method": {"name": "the phonons' Boltzmann equation with three-phonon, four-phonon and isotope scattering, and wave-like tunnelling between branches, on forces from r²SCAN", "program": "The DFT code, phono3py 4.13 and FourPhonon 1.3, with our own scripts for the force constants", "known_error": "In our test of r²SCAN near 300 K on 7 crystals with such strongly damped phonons, it was typically a factor of 1.4 from the measured value, and mostly too low."}, "notes": ["The crystal is taken as perfectly ordered, and any mixing of its elements on one kind of site, as in a solid solution, would usually lower the conductivity, and greatly if their masses differ widely.", "The conductivity is a mean over directions, for the perfect lattice as it is at 0 K, whether or not that survives to this temperature.", "The force constants were fitted to the forces in 50 randomly displaced supercells, with Born charges found by perturbation theory with r²SCAN.", "The strongest bonds set the cubic forces' share, which says little of a loosely held atom.", "The carriers' medians are weighted by the heat that each mode carries, and that of the free path needn't be the product of the other two. These medians follow whichever modes still carry the heat, so more scattering can raise them.", "Branches are counted from the lowest at each wavevector.", "The phonons' mesh has 243 wavevectors, and a listed mode's share of the heat is that of all its equivalent wavevectors together. The modes nearest Γ also stand for the longer waves that the mesh misses, so their shares, and those of the lowest frequencies, depend on the mesh.", "Tunnelling between branches is in the conductivity, and is left out of the shares of the heat and of the medians.", "An element's sites are numbered in the order in which the structure lists them.", "Wavevectors q are in the reciprocal axes of the conventional cell.", "The values leave out spin–orbit coupling.", "The remaining notes are on the crystal's structure and ground state.", "In a wide-gap oxide of Ti, V, Nb, Ta, Mo or W, the gap in r²SCAN is typically 0 to 15% below the measured edge of absorption, by our tests."], "caution": "Some of these results are doubtful; see the notes after them.", "structure": {"cell": {"a": 5.783, "c": 42.247}, "sites": [["Ba", "6c", 0, 0, 0.0858], ["Ba", "6c", 0, 0, 0.1883], ["Ba", "6c", 0, 0, 0.3627], ["Sc", "6c", 0, 0, 0.2752], ["W", "3a", 0, 0, 0], ["W", "6c", 0, 0, 0.4477], ["O", "18h", 0.1581, 0.8419, 0.9738], ["O", "18h", 0.1593, 0.8407, 0.4169], ["O", "18h", 0.1588, 0.8412, 0.5309]], "relaxed_in": "r²SCAN", "starting_structure": "a guess, made by putting other elements into another crystal's structure, and relaxing or resizing it with learned potentials"}, "values": {"conductivity_W_per_m_K": 2.0, "conductivity_by_axis_W_per_m_K": {"a": 2.1, "b": 2.1, "c": 1.7}, "isotopically_pure_conductivity_W_per_m_K": 2.0, "conductivity_in_100_nm_grains_W_per_m_K": 1.8, "conductivity_by_axis_within_one_100_nm_grain_W_per_m_K": {"a": 1.9, "b": 1.9, "c": 1.5}, "frequency_below_which_heat_is_carried_in_100_nm_grains_cm-1": {"50%": 64, "90%": 322}, "percent_of_heat_by_the_lowest_three_branches_in_100_nm_grains": 43, "lattice_thermal_diffusivity_mm2_per_s": 0.72, "isochoric_heat_capacity_MJ_per_m3_K": 2.76, "heat_carriers": {"median_free_path_nm": 13, "median_speed_km_per_s": 2.6, "median_lifetime_ps": 4.8, "percent_of_heat_capacity_that_carries_half_the_heat": 0.63}, "frequency_below_which_heat_is_carried_cm-1": {"50%": 56, "90%": 298}, "percent_of_heat_by_frequency_cm-1": {"0 to 50": 44, "50 to 100": 31, "100 to 150": 5, "150 to 200": 5, "200 to 250": 2, "250 to 300": 3, "300 to 350": 3, "350 to 400": 3, "over 400": 3}, "percent_of_heat_by_branch": {"1": 16, "2": 18, "3": 16, "4": 7, "5": 7, "6": 4, "7 to 87": 32}, "modes_that_carry_the_most_heat": [{"branch": 3, "at": "q = (1/9, 0, 0)", "equivalent_wavevectors": 6, "frequency_cm-1": 43, "speed_km_per_s": 5.5, "lifetime_ps": 9.3, "percent_of_heat": 8.8}, {"branch": 2, "at": "q = (1/9, 0, 0)", "equivalent_wavevectors": 6, "frequency_cm-1": 24, "speed_km_per_s": 3.2, "lifetime_ps": 16, "percent_of_heat": 5.2}, {"branch": 3, "at": "q = (0, 0, 1)", "equivalent_wavevectors": 2, "frequency_cm-1": 41, "speed_km_per_s": 4.8, "lifetime_ps": 12, "percent_of_heat": 3.9}, {"branch": 5, "at": "q = (0, 1/9, 1)", "equivalent_wavevectors": 6, "frequency_cm-1": 58, "speed_km_per_s": 4.7, "lifetime_ps": 5.5, "percent_of_heat": 3.7}, {"branch": 1, "at": "q = (1/9, 0, 0)", "equivalent_wavevectors": 6, "frequency_cm-1": 22, "speed_km_per_s": 3.1, "lifetime_ps": 12, "percent_of_heat": 3.6}, {"branch": 2, "at": "q = (1/9, 0, 1)", "equivalent_wavevectors": 6, "frequency_cm-1": 36, "speed_km_per_s": 3.2, "lifetime_ps": 9.8, "percent_of_heat": 3.0}, {"branch": 2, "at": "q = (0, 1/9, 1)", "equivalent_wavevectors": 6, "frequency_cm-1": 34, "speed_km_per_s": 2.8, "lifetime_ps": 12, "percent_of_heat": 2.9}, {"branch": 1, "at": "q = (1/9, 0, 1)", "equivalent_wavevectors": 6, "frequency_cm-1": 34, "speed_km_per_s": 2.7, "lifetime_ps": 12, "percent_of_heat": 2.8}], "heat_capacity_weighted_anharmonic_linewidth_percent_of_frequency": 5.0, "cubic_forces_at_classical_thermal_displacements_percent_of_harmonic": 23, "four_phonon_percent_of_heat_carrying_phonons_scattering": 14, "tunnelling_percent_of_conductivity": 32}, "ground_state": {"method": "r²SCAN", "program": "dft", "energy_above_hull_meV_per_atom": 0, "magnetic_order": "none"}, "notes_on_the_results": {"notes": ["The conductivity would be 12% higher without four-phonon scattering, and unchanged in the relaxation-time approximation.", "Our own correction for the longest sound waves, which phono3py's mesh samples poorly, gives 11% of the conductivity.", "The grains' walls are taken to scatter every phonon. The conductivity in grains includes 0.64 W/(m K) of tunnelling, which was calculated again with the walls' scattering added to the modes' widths. The values by axis within one grain include tunnelling.", "Tunnelling isn't calculated again for the mean values without four-phonon scattering and with one isotope of each element, but is held at 0.64 W/(m K).", "By the fitted force constants, the lowest optical mode at Γ is 62 cm⁻¹, moving the atoms mostly perpendicular to c, with 51% of its kinetic energy on Ba (36% on Ba1), 30% on W (30% on W2) and 13% on O; and the lowest mode of the waves that double the cell, at q = (0, 0, 3/2), is 30 cm⁻¹, moving the atoms mostly perpendicular to c, with 44% of its kinetic energy on Ba (27% on Ba3 and 16% on Ba1), 31% on W (16% on W1 and 14% on W2) and 19% on O. Under 40 cm⁻¹ the fit can be off by tens of cm⁻¹, and can hide a weak instability. A mode can be low because its atoms are heavy, so these shares needn't show which atom is held most loosely.", "At 600 K its phonons are strongly damped. Heat then also shifts their frequencies, which is left out, and can change the value by a third or more.", "A separate calculation of its harmonic spectrum, by frozen waves, found no imaginary mode at its own wavevectors."]}, "run_times": {"this_property": ["Drawing of randomly displaced supercells: 2 s on 4 vCPUs (AMD EPYC).", "r²SCAN single point, 54 runs: from 11 s (87 atoms, 4 k-points) to 47 s (145 atoms, 6 k-points) on 16 vCPUs (AMD EPYC), summing to 19 min.", "r²SCAN DFPT permittivity and Born charges with their ground state (29 atoms, 32 k-points, further k-points of its own for the field's response): 36 s on 16 vCPUs (AMD EPYC).", "phono3py and FourPhonon, phonon Boltzmann transport with three-phonon scattering and randomly sampled four-phonon processes, after a fit of force constants to given forces (29 atoms, 243 three-phonon q-points): 10 min on 16 vCPUs (AMD EPYC).", "Together these used 7.8 vCPU-hours."]}}